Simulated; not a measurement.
{"formula": "Sr3Pd2Al9", "space_group": "Immm", "property": "plasma frequency and Fermi velocity", "method": {"name": "r²SCAN", "program": "The DFT code and BoltzTraP2 26.3.1", "known_error": "In our tests on 28 metals, its plasma frequencies missed the measured ones by 13% in the median and were mostly too high, most of all in the magnets Fe and FeSn, at 1.7 and 2.6 times the measured."}, "notes": ["BoltzTraP2 interpolated the bands from 2236 irreducible k-points. The sums over the Fermi surface are at 300 K, without spin–orbit coupling. The plasma frequency is Drude's, unscreened. All electrons are taken to have one mean free path λ, which isn't calculated. Correlations that make electrons heavier are left out."], "values": {"plasma_frequency_eV": 3.21, "rms_fermi_velocity_1e5_m_per_s": 4.53, "resistivity_times_mean_free_path_1e-16_ohm_m2": 23.8, "lowest_plasma_frequency_eV": 2.87, "highest_plasma_frequency_eV": 3.78, "resistivity_times_mean_free_path_along_best_axis_1e-16_ohm_m2": 19.1, "resistivity_times_mean_free_path_along_worst_axis_1e-16_ohm_m2": 28.5}, "structure": {"cell": {"a": 4.453, "b": 10.328, "c": 12.844}, "sites": [["Sr", "2a", 0, 0, 0], ["Sr", "4i", 0, 0, 0.3085], ["Pd", "4h", 0, 0.2185, 0.5], ["Al", "2d", 0.5, 0, 0.5], ["Al", "8l", 0, 0.283, 0.1174], ["Al", "8l", 0, 0.3507, 0.3303]], "relaxed_in": "r²SCAN", "starting_structure": "a calculated one from the Alexandria database"}, "ground_state": {"method": "r²SCAN", "program": "dft", "energy_above_hull_meV_per_atom": 67, "magnetic_order": "none"}, "notes_on_the_results": {"notes": ["The plasma frequency is 3.78 eV along a, 2.90 along b and 2.87 along c, with a root mean square of 3.21. On their own k-mesh, these sums have 0.41 states per eV and atom at the Fermi level.", "The resistivity times λ is 19.1 × 10⁻¹⁶ Ω m² along a, 25.7 along c and 28.5 along b, with a harmonic mean of 23.8."]}, "run_times": {"this_property": ["r²SCAN single point with band energies, 10 runs (14 atoms, 160 k-points): from 9 s (bands at 54 k-points) to 32 s (bands at 1,118 k-points) on 16 vCPUs (AMD EPYC), summing to 3.2 min.", "BoltzTraP2, band interpolation and Boltzmann transport, 5 runs (14 atoms, 8 bands): from 3 s (54 irreducible k-points) to 32 s (2,236 irreducible k-points) on 4 vCPUs (AMD EPYC), summing to 48 s.", "Together these used 54 vCPU-minutes."]}}